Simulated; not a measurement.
{"formula": "Sr2Si5N8", "space_group": "Pmn2_1", "property": "orbital make-up of the electronic states", "method": {"name": "r²SCAN, with Löwdin's projections of the states", "program": "our DFT code", "known_error": "In our tests on 61 crystals, our DFT code and VASP agreed within 0.05 eV on a centre and 1 point on a share nine times in ten, but another choice of orbitals often changes a share by 10 to 60% of itself, and typically moves a centre by 0.1 eV, or by 0.3 for an early metal's d and 0.7 for a metal's p."}, "notes": ["Our DFT code projects the states on free atoms' orbitals, made orthogonal by Löwdin's method, and our own script averages over energy, so counts and shares are approximate.", "A shell's centre is the mean energy of the middle 80% of its filled states, over all its element's atoms, and its marks are the means around their 10% and 90% points. Its count includes its share of the bonds, so a formally empty shell has one too.", "What a shell has below the lowest energy that is counted, as in the 2s bands of N, O and F, is left out, so its count can be short.", "Energies are from the valence-band top, and states are counted down to −12 eV. A shell may have gaps between its marks, so its centre is a mean and needn't be a level. Weight in a distant band can pull a mark far out, and the centre too.", "The shares of the highest filled and the lowest empty state are means over any states that are degenerate with them. Those within 0.3 eV can differ, since a flatter band nearby can outweigh that state.", "The rest of the states lies in shells that aren't named, such as most elements' outer s, or in no orbital, as between the atoms. Most metals' empty p shells aren't projected on, so their neighbours' counts and shares take in part of that weight.", "The empty d shell of Sr is projected on for the shares, and not for the counts.", "The d shell of Sr is wide enough to take in part of the neighbours' states, so its weight in the filled states can be too high.", "The remaining notes are on the crystal's structure and ground state.", "The gap in r²SCAN is typically 20 to 30% too narrow, by our tests."], "structure": {"cell": {"a": 5.707, "b": 6.833, "c": 9.332}, "sites": [["Sr", "2a", 0, 0.1169, 0], ["Sr", "2a", 0, 0.1285, 0.3682], ["Si", "2a", 0, 0.5801, 0.9071], ["Si", "2a", 0, 0.5982, 0.4663], ["Si", "2a", 0, 0.9453, 0.6907], ["Si", "4b", 0.2482, 0.6672, 0.1854], ["N", "2a", 0, 0.414, 0.5951], ["N", "2a", 0, 0.5746, 0.0965], ["N", "2a", 0, 0.8093, 0.8461], ["N", "2a", 0, 0.8255, 0.5299], ["N", "4b", 0.2473, 0.0872, 0.6964], ["N", "4b", 0.2494, 0.556, 0.3573]], "relaxed_in": "r²SCAN", "starting_structure": "a calculated one from the Materials Project"}, "values": {"filled_shells": {"Si 3p": {"electrons_per_atom": 1.2, "centre_eV": -5.15, "lower_mark_eV": -7.8, "upper_mark_eV": -2.5}, "N 2p": {"electrons_per_atom": 4.6, "centre_eV": -3.43, "lower_mark_eV": -7.5, "upper_mark_eV": -0.8}}, "shares_within_0.3_eV_of_the_valence_band_top_percent": {"N 2p": 91, "Sr 4d": 4, "Si 3p": 2, "the rest": 3}, "shares_within_0.3_eV_of_the_conduction_band_bottom_percent": {"Sr 4d": 65, "Si 3p": 8, "N 2p": 5, "the rest": 21}, "shares_of_the_highest_filled_state_percent": {"N 2p": 94, "Sr 4d": 2, "Si 3p": 1, "the rest": 3}, "shares_of_the_lowest_empty_state_percent": {"Sr 4d": 55, "Si 3p": 17, "N 2p": 4, "the rest": 24}}, "ground_state": {"method": "r²SCAN", "program": "our DFT code", "energy_above_hull_meV_per_atom": 0, "magnetic_order": "none"}, "run_times": {"this_property": ["Our DFT code, r²SCAN single point with density of states, 2 runs (30 atoms, 60 k-points, 480-point k-mesh for the density of states): 66 s to 2.8 min each on 16 vCPUs.", "Of these, the runs added for the analysis of the shells used 18 vCPU-minutes.", "Of these, the runs added for the analysis of the band edges used 45 vCPU-minutes."]}}